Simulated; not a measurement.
{"formula": "Pd6Sb2Se", "space_group": "P-62m", "property": "electric field gradients and quadrupole couplings", "method": {"name": "r²SCAN", "program": "dft", "known_error": "In our tests on 74 crystals, 83 quadrupole couplings of various elements lay typically 10% from the measured ones, and within 25% four times in five, though small ones can be far off."}, "notes": ["The gradients are for atoms at rest. Vzz is the tensor's principal value of largest size. A coupling is the size of eQVzz/h, for the isotope's tabulated quadrupole moment Q (Stone, IAEA, INDC(NDS)-0833, 2021). A site's number counts its element's sites in the structure's order.", "Spin–orbit coupling is left out, which can move the gradients at and beside Sb. In our tests it moved some heavy elements' by next to nothing, and Bi's in Bi₂Se₃ by over half."], "caution": "Some of these results are doubtful; see the notes after them.", "structure": {"cell": {"a": 7.348, "c": 3.272}, "sites": [["Pd", "3f", 0.2856, 0, 0], ["Pd", "3g", 0.6201, 0, 0.5], ["Sb", "2c", "1/3", "2/3", 0], ["Se", "1b", 0, 0, 0.5]], "relaxed_in": "r²SCAN", "starting_structure": "a calculated one from the Alexandria database"}, "values": {"sites": {"Pd1": {"Vzz_1e21_V_per_m2": null}, "Pd2": {"Vzz_1e21_V_per_m2": null}, "Sb": {"Vzz_1e21_V_per_m2": 16.1, "asymmetry": 0.0, "Vzz_axis": "along c", "isotope": "121Sb", "quadrupole_coupling_size_MHz": 212, "highest_NQR_line_MHz": 63.5}, "Se": {"Vzz_1e21_V_per_m2": -5.94, "asymmetry": 0.0}}}, "ground_state": {"method": "r²SCAN", "program": "dft", "energy_above_hull_meV_per_atom": 116, "magnetic_order": "none"}, "notes_on_the_results": {"notes": ["In 10²¹ V/m², Vzz comes out as −2.37 (asymmetry 0.16) at Pd1 and +3.0 (asymmetry 0.73) at Pd2. That isn't given as a value, since it's what is left of large parts that cancel, on which our codes have disagreed.", "By Löwdin's projections, Sb's p orbital along the axis of Vzz holds 1.00 electrons, and the two across it 1.15 each on average. These counts move charge from anions to cations, so they compare only between sites with like neighbours, and to about 0.03 electron. In our tests an imbalance of under 0.2 electron followed the gradient poorly.", "At Se, a coarser mesh of k-points may change the gradient by up to a quarter, or by 0.04 × 10²¹ V/m² where it is small."]}, "run_times": {"this_property": ["r²SCAN single point with electric field gradients (9 atoms, 3,025 k-points): 14 s on 16 vCPUs (AMD EPYC).", "r²SCAN single point with electric field gradients (9 atoms, 1,539 k-points): 67 s on 4 vCPUs (Intel Xeon).", "r²SCAN single point (9 atoms, 735 k-points): 53 s on 4 vCPUs (Intel Xeon).", "Together these used 12 vCPU-minutes."]}}